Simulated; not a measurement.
{"formula": "CaO", "space_group": "P6_3/mmc", "property": "lattice thermal conductivity", "of": {"temperature_K": 300}, "method": {"name": "the phonons' Boltzmann equation with three-phonon, four-phonon and isotope scattering, and wave-like tunnelling between branches, on forces from r²SCAN", "program": "The DFT code, phono3py 4.13 and FourPhonon 1.3, with our own scripts for the force constants", "known_error": "In our test of r²SCAN near 300 K on 44 crystals that are bonded in three dimensions, it lay typically 13% above single crystals' measured values and 50% above polycrystals', and one in ten was off by a factor of 2."}, "notes": ["The conductivity is a mean over directions, for the perfect lattice as it is at 0 K, whether or not that survives to this temperature.", "The force constants were fitted to the forces in 44 randomly displaced supercells, with Born charges found by perturbation theory with r²SCAN.", "The strongest bonds set the cubic forces' share, which says little of a loosely held atom.", "The carriers' medians are weighted by the heat that each mode carries, and that of the free path needn't be the product of the other two. These medians follow whichever modes still carry the heat, so more scattering can raise them.", "Branches are counted from the lowest at each wavevector.", "The phonons' mesh has 147 wavevectors, and a listed mode's share of the heat is that of all its equivalent wavevectors together. The modes nearest Γ also stand for the longer waves that the mesh misses, so their shares, and those of the lowest frequencies, depend on the mesh.", "Tunnelling between branches is in the conductivity, and is left out of the shares of the heat and of the medians.", "An element's sites are numbered in the order in which the structure lists them.", "Wavevectors q are in the reciprocal axes of the conventional cell.", "The remaining notes are on the crystal's structure and ground state.", "The gap in r²SCAN is typically 20 to 30% too narrow, by our tests."], "caution": "Some of these results are doubtful; see the notes after them.", "values": {"conductivity_W_per_m_K": 14, "conductivity_by_axis_W_per_m_K": null, "isotopically_pure_conductivity_W_per_m_K": 14, "conductivity_in_100_nm_grains_W_per_m_K": 10, "frequency_below_which_heat_is_carried_in_100_nm_grains_cm-1": {"50%": 180, "90%": 277}, "percent_of_heat_by_the_lowest_three_branches_in_100_nm_grains": 12, "lattice_thermal_diffusivity_mm2_per_s": 5.4, "isochoric_heat_capacity_MJ_per_m3_K": 2.52, "heat_carriers": {"median_free_path_nm": 15, "median_speed_km_per_s": 4.2, "median_lifetime_ps": 3.6, "percent_of_heat_capacity_that_carries_half_the_heat": 3.3}, "frequency_below_which_heat_is_carried_cm-1": {"50%": 146, "90%": 262}, "percent_of_heat_by_frequency_cm-1": {"0 to 50": 12, "50 to 100": 17, "100 to 150": 23, "150 to 200": 14, "200 to 250": 22, "250 to 300": 7, "300 to 350": 3, "over 350": 3}, "percent_of_heat_by_branch": {"1": 4, "2": 4, "3": 6, "4": 3, "5": 5, "6": 2, "7 to 96": 77}, "modes_that_carry_the_most_heat": [{"branch": 8, "at": "q = (0, 0, 1/3)", "equivalent_wavevectors": 2, "frequency_cm-1": 43, "speed_km_per_s": 8.6, "lifetime_ps": 96, "percent_of_heat": 7.9}, {"branch": 14, "at": "q = (1/7, 0, 1/3)", "equivalent_wavevectors": 12, "frequency_cm-1": 129, "speed_km_per_s": 7.4, "lifetime_ps": 4.0, "percent_of_heat": 4.2}, {"branch": 3, "at": "q = (1/7, 0, 1/3)", "equivalent_wavevectors": 12, "frequency_cm-1": 76, "speed_km_per_s": 4.3, "lifetime_ps": 11, "percent_of_heat": 4.1}, {"branch": 5, "at": "q = (0, 0, 1/3)", "equivalent_wavevectors": 2, "frequency_cm-1": 21, "speed_km_per_s": 8.7, "lifetime_ps": 330, "percent_of_heat": 2.7}, {"branch": 2, "at": "q = (1/7, 0, 0)", "equivalent_wavevectors": 6, "frequency_cm-1": 75, "speed_km_per_s": 4.3, "lifetime_ps": 12, "percent_of_heat": 2.3}, {"branch": 13, "at": "q = (1/7, 0, 0)", "equivalent_wavevectors": 6, "frequency_cm-1": 128, "speed_km_per_s": 7.4, "lifetime_ps": 4.1, "percent_of_heat": 2.2}, {"branch": 1, "at": "q = (1/7, 0, 1/3)", "equivalent_wavevectors": 12, "frequency_cm-1": 70, "speed_km_per_s": 4.2, "lifetime_ps": 5.5, "percent_of_heat": 2.0}, {"branch": 8, "at": "q = (1/7, 0, 1/3)", "equivalent_wavevectors": 12, "frequency_cm-1": 100, "speed_km_per_s": 4.6, "lifetime_ps": 9.0, "percent_of_heat": 1.2}], "heat_capacity_weighted_anharmonic_linewidth_percent_of_frequency": 1.6, "cubic_forces_at_classical_thermal_displacements_percent_of_harmonic": 14, "four_phonon_percent_of_heat_carrying_phonons_scattering": 9, "tunnelling_percent_of_conductivity": 6}, "measured": ["Measured on CaO (Fm-3m): thermal conductivity 30 W/(m K) (300 K).", "Measured on CaO (Fm-3m): thermal conductivity 14 W/(m K) (ceramic, pore-free)."], "structure": {"cell": {"a": 3.358, "c": 45.159}, "sites": [["Ca", "2a", 0, 0, 0], ["Ca", "2c", "1/3", "2/3", 0.25], ["Ca", "4e", 0, 0, 0.1256], ["Ca", "4f", "1/3", "2/3", 0.0628], ["Ca", "4f", "1/3", "2/3", 0.6872], ["O", "4e", 0, 0, 0.218], ["O", "4f", "1/3", "2/3", 0.1564], ["O", "4f", "1/3", "2/3", 0.5308], ["O", "4f", "1/3", "2/3", 0.5948]], "relaxed_in": "r²SCAN", "starting_structure": "a guess, made by putting other elements into another crystal's structure, and relaxing or resizing it with learned potentials"}, "ground_state": {"method": "r²SCAN", "program": "dft", "energy_above_hull_meV_per_atom": 54, "magnetic_order": "none"}, "notes_on_the_results": {"notes": ["The values by direction aren't settled, since the mesh of phonons is too coarse for them.", "The conductivity would be 11% higher without four-phonon scattering, and 1% lower in the relaxation-time approximation.", "Our own correction for the longest sound waves, which phono3py's mesh samples poorly, has taken 13% off the conductivity.", "The grains' walls are taken to scatter every phonon. The conductivity in grains includes 0.83 W/(m K) of tunnelling, which was calculated again with the walls' scattering added to the modes' widths.", "Tunnelling isn't calculated again for the mean values without four-phonon scattering and with one isotope of each element, but is held at 0.83 W/(m K).", "By the fitted force constants, the lowest optical mode at Γ is 30 cm⁻¹, moving the atoms mostly perpendicular to c, with 71% of its kinetic energy on Ca (29% on Ca5 and 21% on Ca3) and 29% on O (12% on O1); and the lowest mode of the waves that double the cell, at A, is 15 cm⁻¹, moving the atoms mostly perpendicular to c, with 71% of its kinetic energy on Ca (18% on Ca5 and 18% on Ca3) and 29% on O. Under 40 cm⁻¹ the fit can be off by tens of cm⁻¹, and can hide a weak instability. A mode can be low because its atoms are heavy, so these shares needn't show which atom is held most loosely.", "A separate calculation of its harmonic spectrum, by frozen waves, found no imaginary mode at its own wavevectors.", "The remaining notes are on the crystal's structure and ground state.", "The crystal's relaxation began in space group Cmcm with 32 atoms in the primitive cell, and ended within 0.03 Å of the higher symmetry of space group P6_3/mmc.", "The crystal lies 54 meV per atom above another structure of this formula, a measured one (COD 9006712) in space group Fm-3m."]}, "run_times": {"this_property": ["Drawing of randomly displaced supercells: 2 s on 4 vCPUs (AMD EPYC).", "r²SCAN single point, 48 runs: from 20 s (96 atoms, 8 k-points) to 84 s (160 atoms, 10 k-points) on 16 vCPUs (AMD EPYC), summing to 31 min.", "r²SCAN DFPT permittivity and Born charges with their ground state (32 atoms, 49 k-points, further k-points of its own for the field's response): 55 s on 16 vCPUs (AMD EPYC).", "phono3py and FourPhonon, phonon Boltzmann transport with three-phonon scattering and randomly sampled four-phonon processes, after a fit of force constants to given forces (32 atoms, 147 three-phonon q-points): 15 min on 16 vCPUs (AMD EPYC).", "Together these used 13 vCPU-hours."]}}